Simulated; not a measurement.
{"material": "amorphous Ga₀.₉Al₀.₁O₁.₀₉N₀.₂₇ on GaN", "family": "amorphous insulators on GaN and silicon carbide", "design": {"channel": "GaN", "host": "Ga", "guest": "Al", "share": 0.1, "nitrogen": 0.2}, "what": "one cell of amorphous Ga₀.₉Al₀.₁O₁.₀₉N₀.₂₇", "formula": "Al5Ga47N14O57", "method": "Quenched from the melt with the learned potential PET-MAD, which also gave the vibrations, and relaxed with its cell in r²SCAN (our DFT code). The gap with vibrations is from one snapshot, so its difference from the gap at rest is noisy. A gap is at Γ. It passes over one filled level for every 20 anions, and up to as many empty ones that are spread over fewer than ten atoms. The optical permittivity is from r²SCAN in VASP.", "check_against_measurements": {"summary": "Barriers for holes were compared with 18 photoemission values from three groups, mostly of simple oxides on GaN. A change of insulator within one group's values was 0.63 eV off, against 1.03 eV for predicting no change, but among the metal oxides alone it was hardly better than predicting no change. Barriers for electrons failed the same check (1.6 eV off, no better than no change), and oxynitrides, the interface's own dipole and the other properties are unchecked.", "properties": {"barrier for holes": {"bar": "missed, with an error in a change of 0.63 eV, where 0.5 was allowed and predicting no change gives 1.03", "least_change_taken_as_resolved": "0.65 eV"}}, "failed": {"barrier for electrons": "an error in a change of 1.63 eV, against a bar of 0.50 and 1.60 for predicting no change"}}, "known_limit": "Against 12 measured cases on GaN and SiC, ten of this method's conduction edges were within about 0.8 eV, as often high as low. MgO's was about 3 eV too low, and that of an oxide of Al and Ti 1.5 eV too high. So a change in the barrier for electrons between insulators was no better than predicting none.", "caveats": ["By our own rule, a cell is partly crystallised if its cations' strongest Bragg peak is over half a perfect crystal's. Glassy ones have 0.15 to 0.4 of it, and some lie between.", "The hybrid's gaps of these glasses can miss those of real films by about 2 eV either way. Silica's is 9.9 eV against a measured 8.9 (Afanas'ev and Stesmans, 2000), and MgO's barriers on GaN are 2.3 eV for holes and 0.1 for electrons, against a measured 1.2 and 2.8 (Supardan and colleagues, 2019)."], "quench_ps": 13.8, "partly_crystallised": false, "density_g_cm3": 4.725, "optical_permittivity_zz": 3.69, "gap_ev": {"r2scan": 2.383, "hse06": 3.406, "dielectric_dependent_pbe0": 4.322, "dielectric_dependent_pbe0_with_vibrations": 4.088}, "cations": {"Al": {"anions_around": 4.4, "median_bond_angstrom": 1.807}, "Ga": {"anions_around": 4.149, "median_bond_angstrom": 1.89}}, "largest_force_left_ev_angstrom": 0.041, "structure_from_learned_potential": {"lattice_angstrom": [[11.682, 0.0, 0.0], [0.0, 11.682, 0.0], [0.0, 0.0, 11.682]], "sites_fractional": [["O", 0.408, 0.4052, 0.5097], ["Ga", 0.946, 0.7909, 0.4208], ["O", 0.9127, 0.0367, 0.5696], ["Ga", 0.0596, 0.3769, 0.988], ["Ga", 0.2952, 0.0102, 0.5002], ["Ga", 0.6971, 0.2685, 0.7037], ["Ga", 0.7308, 0.6753, 0.8251], ["O", 0.1936, 0.3326, 0.8933], ["N", 0.5876, 0.2948, 0.343], ["O", 0.701, 0.0188, 0.9826], ["Ga", 0.3134, 0.926, 0.2304], ["Ga", 0.4365, 0.6176, 0.9159], ["Ga", 0.1795, 0.1621, 0.3448], ["Ga", 0.9197, 0.3754, 0.6059], ["O", 0.1035, 0.9947, 0.9977], ["O", 0.9117, 0.0406, 0.1148], ["Ga", 0.9274, 0.2069, 0.8327], ["O", 0.4018, 0.8869, 0.4722], ["Ga", 0.4105, 0.3551, 0.6546], ["O", 0.0011, 0.2288, 0.9768], ["O", 0.9891, 0.2801, 0.4982], ["Ga", 0.8994, 0.0695, 0.2717], ["Ga", 0.6029, 0.7455, 0.5767], ["Ga", 0.6135, 0.1246, 0.3298], ["Ga", 0.0774, 0.5667, 0.2248], ["Ga", 0.5395, 0.0149, 0.0749], ["Ga", 0.7024, 0.36, 0.442], ["Ga", 0.4331, 0.3598, 0.3621], ["O", 0.7377, 0.6486, 0.9913], ["O", 0.6571, 0.0949, 0.483], ["O", 0.5691, 0.8563, 0.0771], ["O", 0.2585, 0.0205, 0.3367], ["Ga", 0.0742, 0.0249, 0.8121], ["O", 0.3253, 0.6627, 0.4887], ["O", 0.6639, 0.8963, 0.5683], ["N", 0.5555, 0.7096, 0.4181], ["O", 0.6648, 0.1181, 0.7103], ["Ga", 0.1698, 0.6229, 0.0173], ["O", 0.9089, 0.4374, 0.9783], ["O", 0.7588, 0.4787, 0.8257], ["N", 0.7354, 0.7233, 0.2139], ["O", 0.2099, 0.1552, 0.0981], ["Ga", 0.3687, 0.5186, 0.1274], ["Ga", 0.6192, 0.069, 0.8561], ["Ga", 0.2567, 0.2971, 0.1486], ["Ga", 0.5153, 0.8329, 0.8047], ["O", 0.1716, 0.1237, 0.5002], ["Ga", 0.6891, 0.6508, 0.3468], ["O", 0.3999, 0.3513, 0.105], ["O", 0.2368, 0.9045, 0.6066], ["O", 0.4893, 0.6363, 0.0803], ["O", 0.5117, 0.1403, 0.9615], ["O", 0.8989, 0.6532, 0.8458], ["O", 0.4124, 0.7744, 0.9118], ["Ga", 0.2634, 0.0397, 0.9921], ["O", 0.7029, 0.519, 0.4277], ["Ga", 0.7168, 0.2991, 0.218], ["Ga", 0.8907, 0.6808, 0.0092], ["Ga", 0.0271, 0.1403, 0.5694], ["O", 0.2895, 0.2752, 0.3063], ["O", 0.1766, 0.7743, 0.0029], ["O", 0.2257, 0.5954, 0.1734], ["N", 0.6659, 0.3424, 0.0754], ["O", 0.0943, 0.5258, 0.889], ["O", 0.02, 0.7629, 0.5547], ["Al", 0.2359, 0.47, 0.8515], ["O", 0.133, 0.3917, 0.1241], ["O", 0.5342, 0.1324, 0.1831], ["O", 0.3205, 0.4754, 0.7244], ["N", 0.3894, 0.7853, 0.2484], ["O", 0.7596, 0.1445, 0.2623], ["O", 0.9637, 0.3797, 0.7561], ["Ga", 0.5027, 0.8505, 0.357], ["O", 0.036, 0.6758, 0.3464], ["N", 0.0528, 0.1658, 0.7282], ["O", 0.0697, 0.8675, 0.8001], ["Ga", 0.0517, 0.5639, 0.4611], ["Ga", 0.5686, 0.0252, 0.6105], ["O", 0.8049, 0.7189, 0.4477], ["O", 0.9301, 0.5265, 0.5558], ["Al", 0.0651, 0.853, 0.9549], ["O", 0.6106, 0.9526, 0.3025], ["O", 0.9161, 0.0447, 0.8673], ["N", 0.3102, 0.5407, 0.9688], ["O", 0.1511, 0.4865, 0.5459], ["Ga", 0.3723, 0.0745, 0.7395], ["Ga", 0.2663, 0.5647, 0.6019], ["Al", 0.8482, 0.982, 0.9867], ["O", 0.6676, 0.8167, 0.8282], ["Ga", 0.6301, 0.4988, 0.7282], ["Al", 0.3412, 0.7874, 0.5832], ["Ga", 0.7917, 0.5905, 0.5443], ["Ga", 0.7823, 0.9917, 0.5025], ["N", 0.8648, 0.9313, 0.3593], ["O", 0.3395, 0.2363, 0.7233], ["N", 0.7607, 0.3541, 0.5898], ["Ga", 0.4078, 0.6487, 0.3558], ["Ga", 0.4158, 0.8005, 0.0739], ["O", 0.0118, 0.6215, 0.0907], ["N", 0.5032, 0.9888, 0.7703], ["Ga", 0.5293, 0.2575, 0.0715], ["N", 0.3673, 0.9615, 0.0836], ["N", 0.2418, 0.0667, 0.8358], ["O", 0.4699, 0.7667, 0.6633], ["Ga", 0.1196, 0.8049, 0.6635], ["O", 0.4158, 0.0834, 0.5788], ["Al", 0.9291, 0.5039, 0.8391], ["Ga", 0.0475, 0.1279, 0.0911], ["O", 0.8224, 0.355, 0.3214], ["O", 0.7748, 0.2518, 0.8481], ["Ga", 0.743, 0.8673, 0.2753], ["Ga", 0.7602, 0.3782, 0.9537], ["O", 0.24, 0.7024, 0.6817], ["O", 0.4164, 0.5062, 0.2846], ["Ga", 0.1952, 0.2199, 0.788], ["Ga", 0.6363, 0.7113, 0.0902], ["Ga", 0.9743, 0.316, 0.3398], ["O", 0.561, 0.5883, 0.8378], ["N", 0.6918, 0.6331, 0.6583], ["O", 0.0417, 0.458, 0.3324], ["O", 0.9178, 0.8404, 0.9978], ["O", 0.5573, 0.3589, 0.721], ["N", 0.0309, 0.1749, 0.269]]}, "structure_after_r2scan": {"lattice_angstrom": [[11.365, 0.079, -0.087], [0.079, 12.062, 0.132], [-0.087, 0.132, 11.588]], "sites_fractional": [["O", 0.4225, 0.4038, 0.5111], ["Ga", 0.9469, 0.7887, 0.4252], ["O", 0.9015, 0.0558, 0.5644], ["Ga", 0.0605, 0.3656, 0.9913], ["Ga", 0.2897, 0.0033, 0.4994], ["Ga", 0.6931, 0.2691, 0.7001], ["Ga", 0.7262, 0.6709, 0.8218], ["O", 0.1937, 0.3346, 0.8925], ["N", 0.5887, 0.2954, 0.3399], ["O", 0.6994, 0.0172, 0.9853], ["Ga", 0.3045, 0.9235, 0.2296], ["Ga", 0.4396, 0.6213, 0.9197], ["Ga", 0.1822, 0.1607, 0.3457], ["Ga", 0.9233, 0.3767, 0.6091], ["O", 0.1134, 0.9908, 0.0185], ["O", 0.9119, 0.0365, 0.1204], ["Ga", 0.9252, 0.1992, 0.8365], ["O", 0.3968, 0.8842, 0.4672], ["Ga", 0.4078, 0.3565, 0.6566], ["O", 0.0012, 0.2225, 0.9797], ["O", 0.9952, 0.2892, 0.4956], ["Ga", 0.8991, 0.0682, 0.2774], ["Ga", 0.605, 0.7465, 0.5747], ["Ga", 0.6084, 0.1291, 0.3298], ["Ga", 0.075, 0.5772, 0.2261], ["Ga", 0.5379, 0.01, 0.0831], ["Ga", 0.7043, 0.3659, 0.4363], ["Ga", 0.4345, 0.3613, 0.3626], ["O", 0.7364, 0.6495, 0.9914], ["O", 0.6481, 0.0847, 0.4794], ["O", 0.5649, 0.8542, 0.0694], ["O", 0.2518, 0.0184, 0.3337], ["Ga", 0.0751, 0.0265, 0.8066], ["O", 0.3269, 0.6637, 0.4891], ["O", 0.6657, 0.8942, 0.5712], ["N", 0.5565, 0.7119, 0.4141], ["O", 0.6518, 0.1253, 0.7109], ["Ga", 0.1711, 0.6204, 0.0146], ["O", 0.9135, 0.4332, 0.9794], ["O", 0.7621, 0.4773, 0.8248], ["N", 0.7418, 0.7294, 0.2115], ["O", 0.2161, 0.1593, 0.0992], ["Ga", 0.3737, 0.516, 0.1284], ["Ga", 0.612, 0.0699, 0.8582], ["Ga", 0.2615, 0.2952, 0.1521], ["Ga", 0.5149, 0.8342, 0.8041], ["O", 0.1689, 0.1192, 0.5009], ["Ga", 0.6928, 0.6539, 0.3429], ["O", 0.4043, 0.3514, 0.1087], ["O", 0.235, 0.9005, 0.6088], ["O", 0.49, 0.6382, 0.0833], ["O", 0.5029, 0.1378, 0.9609], ["O", 0.8984, 0.6512, 0.8439], ["O", 0.4091, 0.7725, 0.9077], ["Ga", 0.2683, 0.0492, 0.9956], ["O", 0.7074, 0.5206, 0.4201], ["Ga", 0.7155, 0.2958, 0.2154], ["Ga", 0.89, 0.6897, 0.0031], ["Ga", 0.0224, 0.1489, 0.5659], ["O", 0.2931, 0.2722, 0.3119], ["O", 0.1902, 0.7699, 0.0137], ["O", 0.226, 0.5881, 0.1734], ["N", 0.6666, 0.3327, 0.0681], ["O", 0.0973, 0.5322, 0.8869], ["O", 0.0007, 0.7922, 0.5703], ["Al", 0.2372, 0.4696, 0.8539], ["O", 0.1334, 0.3841, 0.1276], ["O", 0.5306, 0.1325, 0.1822], ["O", 0.3209, 0.475, 0.7251], ["N", 0.3795, 0.784, 0.2444], ["O", 0.7589, 0.1456, 0.2661], ["O", 0.9741, 0.3876, 0.7571], ["Ga", 0.4988, 0.8483, 0.3512], ["O", 0.0415, 0.6744, 0.3561], ["N", 0.0471, 0.1688, 0.7267], ["O", 0.0812, 0.8734, 0.8108], ["Ga", 0.0529, 0.5479, 0.4548], ["Ga", 0.5669, 0.0215, 0.612], ["O", 0.8062, 0.7152, 0.4485], ["O", 0.9352, 0.5254, 0.5582], ["Al", 0.0791, 0.8577, 0.9673], ["O", 0.6042, 0.9506, 0.2914], ["O", 0.9197, 0.0428, 0.8709], ["N", 0.3151, 0.5385, 0.9695], ["O", 0.1661, 0.4803, 0.5359], ["Ga", 0.3684, 0.0765, 0.7372], ["Ga", 0.2658, 0.5691, 0.6036], ["Al", 0.8509, 0.9796, 0.9908], ["O", 0.6708, 0.8118, 0.825], ["Ga", 0.6285, 0.4982, 0.728], ["Al", 0.3387, 0.7858, 0.5799], ["Ga", 0.7919, 0.5876, 0.543], ["Ga", 0.781, 0.9857, 0.5], ["N", 0.8649, 0.9284, 0.3608], ["O", 0.3367, 0.2358, 0.7178], ["N", 0.7609, 0.3543, 0.5875], ["Ga", 0.4068, 0.6486, 0.3528], ["Ga", 0.4036, 0.8029, 0.0686], ["O", 0.0112, 0.6268, 0.088], ["N", 0.5008, 0.9863, 0.7719], ["Ga", 0.5274, 0.2519, 0.0663], ["N", 0.3684, 0.9619, 0.0864], ["N", 0.2381, 0.0746, 0.8383], ["O", 0.4705, 0.7698, 0.662], ["Ga", 0.1167, 0.8082, 0.6716], ["O", 0.4094, 0.077, 0.5773], ["Al", 0.9347, 0.5058, 0.8409], ["Ga", 0.05, 0.1232, 0.0972], ["O", 0.823, 0.3554, 0.3147], ["O", 0.7749, 0.2533, 0.8451], ["Ga", 0.7418, 0.8685, 0.2721], ["Ga", 0.763, 0.3755, 0.9499], ["O", 0.2349, 0.7008, 0.6797], ["O", 0.421, 0.5074, 0.2872], ["Ga", 0.1915, 0.2248, 0.7883], ["Ga", 0.636, 0.7159, 0.0887], ["Ga", 0.9783, 0.3174, 0.3333], ["O", 0.5615, 0.5889, 0.8353], ["N", 0.69, 0.6288, 0.6555], ["O", 0.0359, 0.4609, 0.3234], ["O", 0.9244, 0.8426, 0.9996], ["O", 0.5569, 0.3618, 0.7283], ["N", 0.03, 0.1749, 0.2693]]}, "run_times": ["r²SCAN and HSE06 on the channel's crystal in our DFT code (4 atoms): 11 s on 16 vCPUs (Intel Xeon).", "melt, quench and vibrations of the glass with PET-MAD, 6 runs (123 atoms): 2,472 to 3,175 s each on 4 vCPUs (AMD EPYC).", "r²SCAN relaxation of the glass in our DFT code, 6 runs (123 atoms): 132 to 253 s each on 16 vCPUs (AMD EPYC, Intel Xeon).", "levels of the glass in our DFT code, once with HSE06 and twice with dielectric-dependent PBE0, 6 runs (123 atoms): 309 to 691 s each on 16 vCPUs (AMD EPYC, Intel Xeon).", "melt and quench of the insulator on the channel with PET-MAD, 10 runs (311 atoms): 1,195 to 1,805 s each on 16 vCPUs (AMD EPYC, Intel Xeon).", "r²SCAN relaxation of the stack in our DFT code, 10 runs (401 atoms): 343 to 696 s each on 16 vCPUs (AMD EPYC, Intel Xeon)."]}